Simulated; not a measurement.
{"formula": "C3H15Cl3MnNO3P", "space_group": "P2_1", "property": "relaxed structure and formation energy", "method": {"name": "r²SCAN+rVV10", "program": "dft", "known_error": "On molecular and organic crystals with hydrogen in our tests, none with a Hubbard U, it put 14 formation energies 0.1 eV per atom below their measured enthalpies, and made volumes 5% too small, on average. Its competing phases and elements may have used any of our builds. Put on one zero, their energies agreed within 0.13 meV per atom in nine of ten, but about one magnetic run in fifty ended in another state."}, "notes": ["The hull is built from a list of measured and predicted phases of these elements, in the same method. Most of those were relaxed by a learned potential and then loosely by DFT, which in a few left the potential's cell as it was.", "In our tests the cohesive energies of 22 transition metals missed by 0.4 eV per atom on average, and a compound carries its elements' errors in proportion.", "The formation energy leaves out zero-point energy, which matters with so much hydrogen, and in our tests those of compounds rich in N–H bonds lay 0.06 to 0.19 eV per atom below their measured enthalpies.", "The cohesive energy is relative to free atoms, and not to free molecules.", "An organic compound can lie far above the hull and still keep, since its bonds change only over high barriers.", "The groups are judged by their atoms' distances, and leave out bonds to metals.", "A label such as H1 counts that element's sites, in the structure's order.", "Our list of phases has no other structure of this formula, so none was compared.", "Without a U, the gap in r²SCAN+rVV10 of a compound with moments on an open d shell can be several times too narrow.", "r²SCAN+rVV10 can choose the wrong magnetic order, or give one to a crystal that really has none."], "caution": "Some of these results are doubtful; see the notes after them.", "structure": {"cell": {"a": 6.244, "b": 10.525, "c": 8.45, "beta": 98.76}, "sites": [["N", "2a", 0.1025, -0.0058, 0.4035], ["H", "2a", 0.0014, 0.9843, 0.2957], ["H", "2a", 0.024, 0.0483, 0.4793], ["H", "2a", 0.1251, 0.9027, 0.4479], ["H", "2a", 0.1165, 0.2971, 0.4461], ["H", "2a", 0.1903, 0.8929, -0.0057], ["H", "2a", 0.2152, 0.4053, 0.3104], ["H", "2a", 0.2392, 0.4922, 0.0096], ["H", "2a", 0.3601, 0.8335, 0.1255], ["H", "2a", 0.3332, 0.6957, 0.7217], ["H", "2a", 0.3984, 0.3291, 0.4666], ["H", "2a", 0.3942, 0.5508, 0.1527], ["H", "2a", 0.4055, 0.977, 0.3274], ["H", "2a", 0.4042, 0.0739, 0.4995], ["H", "2a", 0.4563, 0.6295, 0.9087], ["H", "2a", 0.4619, 0.7964, 0.8756], ["Mn", "2a", 0.0089, 0.1854, 0.8687], ["C", "2a", 0.2499, 0.3188, 0.3808], ["C", "2a", 0.3151, 0.049, 0.3824], ["C", "2a", 0.4675, 0.7033, 0.8202], ["P", "2a", 0.2814, 0.1883, 0.2519], ["O", "2a", 0.089, 0.1684, 0.1222], ["O", "2a", 0.2043, 0.8471, 0.0962], ["O", "2a", 0.2419, 0.546, 0.1045], ["Cl", "2a", 0.1898, 0.6956, 0.4193], ["Cl", "2a", 0.2537, 0.0158, 0.7949], ["Cl", "2a", 0.2832, 0.3585, 0.8253]], "relaxed_in": "r²SCAN+rVV10", "before_relaxation": {"source": "a measured one from the Crystallography Open Database", "space_group": "P2_1", "cell": {"a": 6.354, "b": 10.73, "c": 8.563, "beta": 99.49}, "sites": [["N", "2a", 0.0985, 0, 0.4088], ["H", "2a", 0.017, 0.9846, 0.315], ["H", "2a", 0.025, 0.0525, 0.467], ["H", "2a", 0.114, 0.9321, 0.452], ["H", "2a", 0.1161, 0.3015, 0.4214], ["H", "2a", 0.199, 0.8815, 0.0049], ["H", "2a", 0.224, 0.3888, 0.3108], ["H", "2a", 0.247, 0.5099, 0.0213], ["H", "2a", 0.3455, 0.8299, 0.121], ["H", "2a", 0.3607, 0.7004, 0.7204], ["H", "2a", 0.3636, 0.3227, 0.4552], ["H", "2a", 0.3747, 0.5499, 0.135], ["H", "2a", 0.3837, 0.9847, 0.3358], ["H", "2a", 0.3909, 0.0728, 0.4828], ["H", "2a", 0.45, 0.6292, 0.8773], ["H", "2a", 0.4678, 0.7748, 0.8703], ["Mn", "2a", 0.0048, 0.1855, 0.8662], ["C", "2a", 0.241, 0.3144, 0.3738], ["C", "2a", 0.3069, 0.0495, 0.3819], ["C", "2a", 0.4716, 0.6989, 0.8114], ["P", "2a", 0.277, 0.1847, 0.2512], ["O", "2a", 0.093, 0.1644, 0.1187], ["O", "2a", 0.2136, 0.8406, 0.0921], ["O", "2a", 0.2455, 0.5503, 0.1049], ["Cl", "2a", 0.1898, 0.7003, 0.4192], ["Cl", "2a", 0.2491, 0.0176, 0.7965], ["Cl", "2a", 0.2715, 0.3587, 0.828]]}}, "values": {"formation_energy_eV_per_atom": -0.761, "energy_above_hull_meV_per_atom": 58, "cohesive_energy_eV_per_atom": 3.81, "band_gap_eV": 3.83, "gap_is_direct": true, "least_direct_gap_eV": 3.83, "density_g_per_cm3": 1.85, "volume_Å3_per_atom": 10.16, "magnetic_order": "ferromagnetic", "kind_of_order_is_decided_in_this_method": false, "net_moment_μB_per_formula_unit": 5.0, "covalent_groups_of_non_metals_per_formula_unit": {"C3H11NOP": 1, "H2O": 2}, "dimensions_of_bonding": 0, "is_polar": true, "nearest_neighbours_Å": {"H–O": 0.98, "N–H": 1.03, "H–C": 1.09, "P–O": 1.51, "Mn–O": 2.13, "H–Cl": 2.15}, "neighbours": {"N": "3 H at 1.03 Å and 1 C at 1.48 Å", "H1 and H2": "1 N at 1.03 Å, facing 1 Cl at 2.30 to 2.32 Å (N–H···Cl 140 to 164°)", "H3": "1 N at 1.03 Å, facing 1 Cl at 2.24 Å (N–H···Cl 152°)", "H4, H6, H9, H10, H12, H13, H14 and H15": "1 C at 1.09 Å", "H5, H7, H8 and H11": "1 O at 0.98 Å, facing 1 Cl at 2.15 to 2.22 Å (O–H···Cl 162 to 170°)", "Mn": "3 O (1 at 2.13, 1 at 2.18 and 1 at 2.21 Å) and 3 Cl (1 at 2.49 and 2 at 2.56 Å) [MnO₃Cl₃ octahedron, angles 83 to 98°]", "C1 and C3": "3 H at 1.09 Å and 1 P at 1.77 to 1.78 Å", "C2": "2 H at 1.09 Å (109° apart), 1 N at 1.48 Å and 1 P at 1.83 Å (N–C–P 111°)", "P": "1 O at 1.51 Å and 3 C (1 at 1.77, 1 at 1.78 and 1 at 1.83 Å)", "O1": "1 P at 1.51 Å and 1 Mn at 2.13 Å (P–O–Mn 139°)", "O2 and O3": "2 H at 0.98 Å (104 to 105° apart) and 1 Mn at 2.18 to 2.21 Å", "Cl1 and Cl2": "2 H at 2.21 to 2.30 Å (bonded to other atoms) and 1 Mn at 2.49 to 2.56 Å", "Cl3": "1 H at 2.15 Å (bonded to another atom) and 1 Mn at 2.56 Å"}, "lowest_mixture_of_other_formulas": [{"formula": "CH5PO3", "space_group": "P2_1/c", "share_of_atoms": 0.37, "formation_energy_eV_per_atom": -1.091, "structure_is_from": "the Materials Project"}, {"formula": "NH4MnCl3", "space_group": "P2_1/c", "share_of_atoms": 0.333, "formation_energy_eV_per_atom": -1.03, "structure_is_from": "Alexandria"}, {"formula": "CH4", "space_group": "I-43m", "share_of_atoms": 0.278, "formation_energy_eV_per_atom": -0.258, "structure_is_from": "the Materials Project"}, {"formula": "C", "share_of_atoms": 0.018}], "energy_above_that_mixture_meV_per_atom": 58}, "measured": ["Measured at 290 K: a = 6.354 Å, b = 10.730 Å, c = 8.563 Å and β = 99.49° (Reiss, Acta Crystallographica E, 2013; COD 2237833). The relaxed volume is 4.7% smaller. In the measured cell, the relaxed fractional coordinates put every atom but H within 0.10 Å of its measured place, and every H within 0.34 Å. A measured place of H is often rough, above all where it was found with X-rays, which hardly see H and put it too near the atom that it is bonded to.", "Measured: volume 10.66 Å³/atom (290 K, diffraction)."], "notes_on_the_results": {"notes": ["DFT reaches this structure both by itself and after a learned potential has taken the relaxation's first steps. No distortion of lower symmetry was looked for, except any that an order of spins or orbitals brings, so the crystal may be unstable against one.", "Another state ties with parallel spins, which are shown by convention.", "The lowest orders that were compared lie within 1 meV per magnetic atom of each other, so in this method the crystal would order only below about 10 K, if at all, unless other pairs of spins couple more strongly.", "The strongest bonds, judged by their lengths, form separate MnC₃PO₃NH₁₅Cl₃ groups, and the shortest contact between those is H–Cl at 2.15 Å. Between atoms other than H it is O–Cl at 3.12 Å.", "The formation energy is relative to N₂ molecules, H₂ molecules, antiferromagnetic δ-Mn (lower in r²SCAN+rVV10 than its usual form), graphite, black P (measured enthalpies usually start from red P or else from white P, which lies higher), O₂ molecules and Cl₂ molecules.", "The relaxed crystal is itself among the listed phases, one from the Materials Project, and the Materials Project or the COD lists a sample in its space group.", "The magnetic order is undecided, since the lowest states are too close to rank with confidence.", "The gap depends on the order: in r²SCAN+rVV10 and on the same k-points, another state, with opposed spins and no net moment, has a gap that is 0.12 eV wider.", "The band gap is direct, at Γ. Both edges of the gap belong to the majority spin. The valence bands are as high at the zone-boundary point k = (0, 0, 0.5), to within 0.01 eV. Here k is in the reciprocal axes of the conventional cell."]}, "run_times": {"relaxation_and_ground_state": ["The learned potential PET-OMat, first guess at the structure, which DFT may not use (54 atoms): 26 s on 4 vCPUs (AMD EPYC).", "r²SCAN+rVV10 single point, 15 runs (spin-polarised): from 12 s (54 atoms, 20 k-points) to 25 s (108 atoms, 12 k-points, light settings) on 16 vCPUs (AMD EPYC), summing to 4.4 min.", "r²SCAN+rVV10 relaxation, 5 runs (spin-polarised): from 34 s (54 atoms, 12 k-points, 8 steps) to 56 s (108 atoms, 36 k-points, 2 steps) on 16 vCPUs (AMD EPYC), summing to 3.5 min.", "r²SCAN+rVV10 single point with band energies, 2 runs (54 atoms, 72 k-points, spin-polarised): 43 s (bands at 20 k-points) and 68 s (bands at 74 k-points) on 16 vCPUs (AMD EPYC).", "Together these used 2.6 vCPU-hours."]}}